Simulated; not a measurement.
{"formula": "Sc2Ni2Al", "space_group": "C2/c", "property": "optical response and colour of a metal", "method": {"name": "r²SCAN", "program": "dft", "known_error": "In our tests on 21 metals, its reflectance near 633 nm missed the measured one by 4 percentage points in the median, but by 19 to 28 in copper, TiN and AuAl₂, and in an earlier test by 38 in VN."}, "notes": ["The spectrum is that of independent particles, without local fields or spin–orbit coupling. The free electrons' damping isn't calculated, but taken as 0.1 eV. The transitions between bands are smeared by 0.1 eV, and their lifetimes, which would smooth peaks and dips, are left out.", "A reflectance is a flat surface's at normal incidence, and the colour is that of its mirror reflection in daylight. They and ε are means over polarisations. The film is free-standing and has that mean ε, and the sunlight is AM1.5G. The sphere is far smaller than the wavelength, and a value for a range is a mean over photon energy.", "The lowest plasmon is taken as the first energy at which ε₁ rises through zero with an ε₂ under 2, or under 5 if that zero is sharp. The strongest peak of energy loss can lie far higher. Over 8 eV ε₁ often grazes zero, so the plasmon can be many eV wide, and another zero could have counted. Its energy hasn't been tested against measurement."], "caution": "The crystal's structure or ground state is in some doubt; see the notes after the results.", "values": {"unscreened_plasma_energy_of_free_electrons_eV": 3.3, "least_unscreened_plasma_energy_over_polarisations_eV": 2.49, "polarisation_of_plasmon_and_onset": "in the direction in which the crystal conducts best", "lowest_plasmon_eV": 13.98, "interband_onset_eV": null, "reflectance_percent": {"450 nm": 52, "550 nm": 52, "633 nm": 55, "650 nm": 56}, "permittivity_at_633_nm": {"ε1": -3.2, "ε2": 17}, "interband_ε2": {"0.5 eV": 75, "0.75 eV": 51, "1 eV": 39, "1.25 eV": 30, "1.5 eV": 24, "2 eV": 17, "3 eV": 13, "5 eV": 7.7}, "plasmonic_quality_−ε1/ε2_at_633_nm": 0.19, "colour_CIELAB": {"L*": 77, "a*": 3, "b*": 1, "C*": 3}, "sunlight_absorbed_by_an_opaque_piece_percent": 40, "daylight_through_a_10_nm_film_percent": 28, "width_of_hyperbolic_range_eV": 0.0, "absorption_of_a_small_sphere_in_water_um2_per_um3": {"400 to 700 nm": 18, "700 to 1350 nm": 5.3}, "mean_interband_ε2_from_800_to_2500_nm": 41}, "structure": {"cell": {"a": 8.921, "b": 5.015, "c": 7.412, "beta": 104.69}, "sites": [["Sc", "8f", 0.1487, 0.1594, 0.1475], ["Ni", "8f", 0.1339, 0.3575, 0.5009], ["Al", "4e", 0, 0.6587, 0.25]], "relaxed_in": "r²SCAN", "starting_structure": "a calculated one from the Alexandria database"}, "ground_state": {"method": "r²SCAN", "program": "dft", "energy_above_hull_meV_per_atom": 9, "magnetic_order": "none"}, "notes_on_the_results": {"notes": ["The free electrons' plasma energy is 3.30 eV (4.1 perpendicular to the ab plane, 3.1 along b and 2.5 along a). The plasmon is given for light polarised in the direction in which the crystal conducts best. That polarisation's ε₁ first rises through zero at 2.41 eV, but with an ε₂ of 12 that is too damped to count as a plasmon. The lowest zero that is sharp, or has little loss, is the plasmon at 13.98 eV.", "For light polarised in the direction in which the crystal conducts best, the ε₂ of the transitions between bands is already over 1 at 0.3 eV, the lowest energy that is looked at, so no onset is given. A clear window, in which it stays under 1 just above the plasmon, is looked for only where the plasmon lies under 5 eV.", "At 633 nm, depending on the polarisation, the reflectance runs from 52 to 60%, a contrast of 8 points.", "The absorption of a small sphere of it in water has no strong, clear peak between 0.5 and 5 eV, but rises to 64 μm² per μm³ by 5 eV. The sphere's plasmon needs ε₁ near −3.5 and a small ε₂.", "From 0.32 eV to 1.09 eV, ε₁ is negative for one polarisation and positive for another, and that is the widest of several such stretches. But to count as hyperbolic it has to be larger in size than ε₂ in both, and no such range is 0.05 eV wide. Within that stretch it comes nearest at 0.56 eV, where ε is −74 + 90i nearly perpendicular to the ab plane and 21 + 63i at 4° from a.", "The remaining notes are on the crystal's structure and ground state.", "The crystal lies 9 meV per atom above another structure of this formula, one built by analogy with a form of Lu₂Ni₂Al, in space group Immm."]}, "run_times": {"this_property": ["r²SCAN single point with independent-particle optics (10 atoms, 405 k-points, 151 bands, k·p interpolation between the k-points): 63 s on 16 vCPUs (AMD EPYC)."]}}